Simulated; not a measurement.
{"formula": "Cu2CdGeTe2S2", "space_group": "C2", "property": "point defect", "of": {"defect": "Li on Cd's site"}, "method": {"name": "HSE06 supercell at one k-point, with the atoms held where r²SCAN left them after a search in PBEsol, and corrected for its size", "program": "VASP 6.6.1, with our DFT code for the band gap and the permittivities, and pydefect 0.10.1 for the correction"}, "notes": ["Only the nearest neighbours are listed, so longer bonds may be left out.", "A shallow level's depth isn't the hybrid's own, since the model takes its mass and permittivity from the study in r²SCAN.", "The remaining notes are on the crystal's structure and ground state.", "r²SCAN puts Cu's and Ag's filled d levels too high, so such a compound's gap is typically 0.6 to 1.1 eV too narrow, and can close."], "caution": "Some of these results are doubtful; see the notes after them.", "structure": {"cell": {"a": 12.505, "b": 5.831, "c": 5.839, "beta": 116.08}, "sites": [["Cu", "4c", 0.2502, 0, 0.3031], ["Cd", "2a", 0, 0.479, 0], ["Ge", "2b", 0, 0.0397, 0.5], ["Te", "4c", 0.142, 0.7794, 0.8721], ["S", "4c", 0.1306, 0.2427, 0.3984]], "relaxed_in": "r²SCAN", "starting_structure": "a calculated one from the Open Quantum Materials Database"}, "values": {"host_band_gap_eV": 1.04, "stable_charges": [0, -1], "transition_levels": [{"charges": "0/-1", "above_valence_band_eV": 0.04, "below_conduction_band_eV": 1.01, "kind": "shallow acceptor"}]}, "ground_state": {"method": "r²SCAN", "program": "our DFT code", "energy_above_hull_meV_per_atom": 41, "magnetic_order": "none"}, "notes_on_the_results": {"notes": ["Charges from +1 to −1 were calculated, in a supercell of 48 atoms whose images lie 10.8 Å apart. There, at one mean-value k-point, away from Γ, VASP relaxed ten defect structures with PBEsol, and then, with r²SCAN, the best at each charge that the defect held. A relaxation stops, often at its first step in the second functional, once it is predicted to gain under 4 meV more in the first or 8 meV in the second, and that gain is counted. One that runs out of steps may have up to 50 meV left. The size correction (after Kumagai and Oba) uses a static permittivity of 12.1 to 13.6 by axis, from our DFT code's perturbation theory with r²SCAN. That functional gives this crystal a direct gap of only 0.41 eV, so the permittivity is a rough one, from a coarse k-mesh that avoids the points of high symmetry.", "VASP then ran HSE06 on two of the defect's structures and on the perfect cell, with the atoms held. Those are the states that were stable in r²SCAN or might become so, and the hybrid hasn't tested any other charge. The valence-band top is the perfect cell's highest level, moved by r²SCAN's step from its k-point to the true top, and the gap of 1.0 eV is HSE06's by our DFT code. These values leave out spin–orbit coupling, which narrows the ground state's gap by 0.05 eV.", "As the Fermi level rises through the gap, the defect's charge goes from 0 to −1. (0/−1) is shallow: no deeper state of its hole was found, and a hydrogen-like model with a calculated band mass of 0.45 free-electron masses binds it by roughly 0.036 eV. No positive state was found to be stable in the gap.", "Counting from the valence-band top, the study from r²SCAN's energies, in the same gap, has (0/−1) shallow, about 0.036 eV from the valence-band top by a hydrogen-like model.", "At a charge of −1, it has 2 S at 2.45 Å and 2 Te at 2.84 Å, where Cd had 2 S at 2.58 Å and 2 Te at 2.82 Å.", "In HSE06 some of the charge is in a band at a charge of 0, so that state is left out.", "These further numbers aren't settled. A state at a charge of 0 isn't counted, since some of the charge is in a band. If it is counted, then by HSE06's own states, at 0 and −1, (0/−1) lies 0.08 eV above the valence-band top. The energy of so spread a hole depends on the cell. At its one k-point, the perfect crystal's highest filled level lies 0.26 eV below the valence-band top, and the hole gains up to 0.11 eV by exchange with itself."], "on_the_method": {"known_error": "Only two deep acceptors' levels were checked, which were 0.06 and 0.13 eV deeper than measured."}}, "run_times": {"this_property": ["Our DFT code, r²SCAN single point (8 atoms, 48 k-points): 9 s on 4 vCPUs (AMD EPYC).", "Our DFT code, HSE06 single point with band energies (8 atoms, 75 k-points, bands at 1 k-point): 76 s on 16 vCPUs (AMD EPYC).", "Our DFT code, r²SCAN single point with band energies (8 atoms, 5×5×5 k-mesh, bands at 4 k-points): 16 s on 4 vCPUs (AMD EPYC).", "Our DFT code, r²SCAN DFPT permittivity and Born charges with their ground state (8 atoms, 48 k-points): 2.9 min on 16 vCPUs (AMD EPYC).", "Our DFT code, r²SCAN DFPT Γ-point phonons with their ground state (8 atoms, 48 k-points): 14 min on 16 vCPUs (AMD EPYC).", "pydefect, finite-size charge corrections, 10 runs: 2 to 3 s each on 4 vCPUs (AMD EPYC), summing to 23 s.", "Its runs, timed or not, include those on the perfect crystal, and the semilocal search for the defect's structures."]}}